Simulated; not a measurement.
{"step": "CCHCHCHC* → CCHCHCC* + H*", "face": "IrAl(110)", "about": "Part of a network of reactions for the thermal atomic layer deposition of IrAl on itself. The slab was cut from the crystal at rev-vdW-DF2's lattice (a = 3.006 Å), and is 6.5 Å thick, with its lowest 50% of atoms held and Al and Ir outermost. In rev-vdW-DF2 it had the lowest surface energy, by only 1 to 3%, of 8 endings of 5 low-index faces that aren't polar, each in its smallest cell, at chemical potentials midway between those of the film's equilibria with its two neighbouring solids. In rev-vdW-DF2's tests of this slab with Cl, CO and an adatom, a finer k-mesh than the energies' moved an energy of adsorption by up to 0.04 eV (2.2%), a wider cell (where the site was the same) by 0.02 eV (1.0%), and more held layers by 0.08 eV (4.1%), where the percentages are of those energies' mean size.", "method": "Plane-wave PAW DFT in our DFT code. rev-vdW-DF2 made the structures and vibrations, from starts that learned potentials proposed, and r²SCAN+rVV10, optB88-vdW and RPBE are single points on those structures. optB88-vdW is close kin to rev-vdW-DF2, so their agreement shows little, and RPBE has no dispersion, so it binds large fragments too weakly. A star marks what is adsorbed. Each fragment is alone in its cell on a clean face, where a film that grows is crowded and rough. Energies are electronic, with no zero-point energy unless they say so. The slab is Al32Ir32, with its lowest 32 atoms held, in a cell of 1.02 nm² by 25 Å, with a dipole correction. Its k-mesh is 2×2 shifted for structures and 3×3 for energies, which are extrapolated from a Gaussian smearing of 0.2 eV. Each energy had a search for lower electronic states. rev-vdW-DF2's also tested for a magnet, and the other methods have spin only where it found one. Wavenumbers are with the slab held still, so by the reduced mass the stretch of a bond to one of its atoms is too low, by up to about half where that atom is much the lighter. Reactants and products are each at their lowest found, and apart, from runs that aren't among those timed here. Atoms count as bonded within 1.22 times the sum of their covalent radii plus 0.1 Å, and hollows of different stacking aren't told apart.", "search": "The learned potential PET-MAD began 18 scans and 40 guesses with the bonds half made, and refined the lowest, which it also tried at 24 other places. Another learned potential climbed from 32 copies of the lowest tops. DFT tried 4 of the lowest paths, and a lower one may exist. Moves between sites and conformers are taken to be faster than the step. One calculator jumped between all these structures, which is the likely cause of any warning on its trajectory's energy.", "known_errors": ["Against 15 barriers of small molecules on Ru, Rh, Ir and NiAl, derived from measurements (three are those of functionals that match molecular beams, one of them RPBE), the mean absolute error was 0.41 eV (46% of the mean size) in rev-vdW-DF2, 0.50 (55%) in r²SCAN+rVV10, 0.35 (39%) in optB88-vdW and 0.16 (18%) in RPBE. On average rev-vdW-DF2 put the 7 from the gas 0.56 eV (77%) too low, the 5 splittings on the surface 0.29 eV (31%) too low and the 3 recombinations 0.28 eV (22%) too high. In rev-vdW-DF2, 29 differences between them of over 0.2 eV (0.87 on average) were 58% off, and 86% had the right sign. So rev-vdW-DF2 missed our pass mark (0.2 eV and 25%, with differences under 50% off and 85% right in sign). RPBE met it. Trends between faces are barely tested. No measured case had a halogen, a precursor or a large ligand, or was on Mo or a silicide.", "A random 162 steps were searched again on PET-MAD alone, about three times as hard and from another seed. In rev-vdW-DF2 its top was over 0.1 eV lower (about 14% of a typical barrier) in 24, and that much higher in 11. Only 10 of the lower ones were converged saddles that lead to the products, and those were at most 0.5 eV lower.", "As a test of the program alone, VASP made r²SCAN+rVV10 single points on the same structures for 1099 steps of smaller fragments without spin. Its barriers differed from our DFT code's by a mean 0.004 eV (0.6% of their mean size), and by at most 0.03."], "outcome": "The top is a saddle that was converged on DFT's forces, with a negative curvature along its mode. DFT relaxations from its two sides gave the structures before and after it. Those could stop at 0.05 eV/Å, so either may be a shelf and no true minimum.", "top_above_the_reactants_eV": {"rev-vdW-DF2": 1.93, "r²SCAN+rVV10": 1.96, "optB88-vdW": 1.97, "RPBE": 2.13, "range": "0.20 eV, 10% of their mean size (0.04 eV without RPBE)"}, "reaction_energy_eV": {"rev-vdW-DF2": 0.66, "r²SCAN+rVV10": 0.67, "optB88-vdW": 0.66, "RPBE": 0.85, "range": "0.19 eV, 27% of their mean size (0.01 eV without RPBE)", "signs": "agree"}, "rates": {"about": "By transition-state theory, at kT/h over the highest in free energy of the top and the two sides, with no tunnelling, diffusion or count of equivalent paths. Where two fragments meet, a constant is per site, and is to be multiplied by both coverages. The adsorbate's atoms vibrate harmonically on a rigid slab, with imaginary modes and those under 50 cm⁻¹ raised to that, which understates the entropy of what is loosely bound.", "°C": [200, 300, 400], "forward": {"rev-vdW-DF2_zero_point_change_to_the_top_eV": -0.17, "rev-vdW-DF2_prefactor_over_the_top_at_300_°C_per_s": "5.3e+12", "log10_rate_constant_per_s": {"rev-vdW-DF2": [-6.2, -2.8, -0.4], "r²SCAN+rVV10": [-6.4, -3.0, -0.6], "optB88-vdW": [-6.6, -3.2, -0.7], "RPBE": [-8.3, -4.5, -1.9], "range": [2.1, 1.7, 1.5], "range_without_RPBE": [0.4, 0.4, 0.3]}}, "backward": {"rev-vdW-DF2_zero_point_change_to_the_top_eV": -0.01, "rev-vdW-DF2_prefactor_over_the_top_at_300_°C_per_s": "2.7e+12", "log10_rate_constant_per_s": {"rev-vdW-DF2": [-1.0, 1.3, 2.9], "r²SCAN+rVV10": [-1.2, 1.2, 2.8], "optB88-vdW": [-1.5, 1.0, 2.6], "RPBE": [-1.1, 1.2, 2.9], "range": [0.5, 0.3, 0.3], "range_without_RPBE": [0.5, 0.3, 0.3]}}}, "in_rev-vdW-DF2": {"apart": {"CCHCHCHC*": "C to 1 Al and 2 Ir (×2)", "CCHCHCC*": "C to 1 Al and 2 Ir (×2); C to 1 Ir", "H*": "H to 1 Ir"}, "along_the_path": {"before": {"eV_against_the_top_on_the_structures_mesh": -1.01, "parting_C2–H3_Å": 1.1, "bonded": "C to 1 Al and 2 Ir (×2); C to 1 Ir"}, "top": {"eV_against_the_top_on_the_structures_mesh": 0.0, "parting_C2–H3_Å": 1.36, "bonded": "C to 1 Al and 2 Ir (×2); C to 1 Ir; H to 1 Ir"}, "after": {"eV_against_the_top_on_the_structures_mesh": -0.56, "parting_C2–H3_Å": 2.39, "bonded": "C to 1 Al and 1 Ir (×2); H to 1 Ir; C to 1 Al and 2 Ir"}}, "at_the_top": {"bonds_to_the_slab_Å": {"C1–Ir(s)": [1.99, 2.49], "C1–Al(s)": [2.01], "C2–Ir(s)": [2.18], "H3–Ir(s)": [1.75], "C8–Ir(s)": [1.96, 2.17], "C8–Al(s)": [2.14]}, "own_bonds_Å": {"C1–C2": 1.38, "C2–H3": 1.36, "C2–C4": 1.4, "C4–H5": 1.09, "C4–C6": 1.4, "C6–H7": 1.09, "C6–C8": 1.4}, "bader_charge_e": -1.51, "bader_charges_e": {"C1": -0.73, "C2": -0.22, "H3": 0.02, "C4": 0.02, "H5": 0.07, "C6": 0.0, "H7": 0.06, "C8": -0.73}, "work_function_eV": {"clean": 5.22, "with_it": 4.54}, "d_band_centre_of_the_bonded_atoms_when_clean_eV": -1.69, "largest_move_of_a_slab_atom_Å": 0.36, "wavenumbers_cm-1": "676i 109 224 242 357 365 391 408 457 550 618 733 767 853 928 1023 1092 1195 1336 1385 1490 1620 3054 3097", "structure_Å": "C1 0.00 0.00 1.26; C2 -0.38 -1.11 1.98; H3 0.38 -2.19 1.66; C4 -1.32 -1.54 2.93; H5 -1.50 -0.99 3.85; C6 -2.06 -2.67 2.54; H7 -2.78 -3.15 3.21; C8 -1.91 -3.13 1.23; Al(s) -1.48 0.60 0.05; Ir(s) -0.36 -2.16 0.07; Ir(s) 1.37 0.32 -0.14; Al(s) -3.17 -1.94 -0.03; Ir(s) -2.10 -4.50 -0.17"}}, "run_times": ["a search for a fragment's poses with the learned potential PET-MAD (72 atoms): 287 s on 16 vCPUs (AMD EPYC).", "a search for a step's saddles with the learned potential PET-MAD (72 atoms): 1,287 s on 16 vCPUs (Intel Xeon).", "rev-vdW-DF2 search for a saddle and its ends in our DFT code, with the learned potential PET-MAD choosing the steps, 2 runs (72 atoms): 408 to 523 s each on 16 vCPUs (AMD EPYC, Intel Xeon).", "rev-vdW-DF2 relaxation of a slab in our DFT code (64 atoms): 18 s on 16 vCPUs (AMD EPYC).", "rev-vdW-DF2 single point on a slab in our DFT code, with a search for lower electronic states, 3 runs (64 to 72 atoms): 13 to 182 s each on 16 vCPUs (AMD EPYC).", "r²SCAN+rVV10 single point on a slab in our DFT code, with a search for lower electronic states, 2 runs (64 to 72 atoms): 79 to 89 s each on 16 vCPUs (AMD EPYC).", "optB88-vdW single point on a slab in our DFT code, with a search for lower electronic states, 2 runs (64 to 72 atoms): 30 to 56 s each on 16 vCPUs (AMD EPYC, Intel Xeon).", "RPBE single point on a slab in our DFT code, with a search for lower electronic states, 2 runs (64 to 72 atoms): 19 to 38 s each on 16 vCPUs (AMD EPYC, Intel Xeon).", "searches for saddles and their ends with a learned potential, and not DFT (72 atoms): 6 s on one shared H100.", "rev-vdW-DF2 force constants of an adsorbate by finite differences in our DFT code, 2 runs (72 atoms): 322 to 468 s each on 16 vCPUs (AMD EPYC, Intel Xeon)."]}